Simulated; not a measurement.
{"film": "amorphous In–Ga oxide (In:Ga = 1:5)", "defect": "one H in an oxygen vacancy", "method": "Plane-wave PAW DFT in VASP 6.6.1, with the potentials In_d, Ga_d_GW, Zn, O and H, at 450 eV, in a periodic amorphous cell of about 72 metal atoms, made self-consistent at the one k-point (¼, ¼, ¼). Each run begins with a rough one in PBEsol, which in a charged cell gives a BRMIX warning, as it starts from neutral atoms. Every run is a single point at a structure that r²SCAN relaxed in our DFT code, in a cell that a learned potential had quenched. A defect's structure is a minimum from a search about one site. It needn't be the lowest there, nor its charge the stable one. The cell has one defect for about 100 O, and a uniform background cancels any charge. Its O are matched to the perfect film's by the least movement, which also names any vacant site, and a distance from the defect is from the nearest of that site and its H. r²SCAN and LAK are meta-GGAs, and HSE06 is a screened hybrid. A shift is a core electron's binding energy, as XPS sees it, less its element's mean in the perfect cell. An initial-state shift has no hole, and is that of the depth of r²SCAN's 1s level, for the metals too. A shift with the hole comes from the cost in total energy of taking an electron from one atom's O 1s, In 3d, Ga 2p or Zn 2p shell and out of the cell, while the valence electrons relax, without spin, and the atoms and the other core electrons are held. That cost less the 1s level's depth is set against its mean over eight O, or two atoms of that metal, drawn at random from the perfect cell, and the difference is added to the initial-state shift. A defect's cell is aligned with the perfect one on the levels of the half of the atoms that lie furthest from the defect. The atoms described are any hydroxyl's O, the nearest metal to any H on metal and, where electrons are trapped, the nearby metal or pair of metals whose spheres gain most s electrons in r²SCAN. Beside an H, those must also match the metals that hold the electrons in our DFT code. If that leaves no O or no metal, the most changed one is added, which is that within 4 Å whose 1s level the defect moves most, up or down. In, Ga and Zn count as bonded to O within 2.65, 2.35 and 2.5 Å, and to H within 2.45, 2.2 and 2.25, and H to O within 1.3.", "film's_making": "The film is modelled by 8 cubic, periodic and stoichiometric cells of 180 atoms, with no surface and no hydrogen of their own. A learned potential cooled each from a melt, at 10 K/ps from 1,900 to 700 K, at no pressure. r²SCAN relaxed the cells to zero pressure, though a cube keeps a shear stress of about 1 GPa, and aged them: it put a vacancy (neutral, and +2) or a proton at each O, or a hydride beside each metal atom, relaxed, undid that and relaxed again, and kept any form that was over 0.04 eV lower with no O–O or metal–metal bond. A wider search can still find lower ones. A sputtered or ALD film isn't made so, and its structure may differ.", "known_errors": "An initial-state shift can have the wrong sign beside a defect: in our first 450 or so defects, r²SCAN's hole added 0.4 to 1.0 eV at a hydroxyl, and took 0.3 to 1.0 eV from a metal with trapped electrons, 0.2 ± 0.1 from a hydride's metal and 0.1 ± 0.2 from an O beside a vacancy. Beside a charged defect that was alone, with no free carriers, the shifts would be roughly 0.2 eV higher for each positive charge and lower for each negative one, which can be 100% of them, and that isn't added. The few drawn atoms leave the zero of the shifts with a hole unsure by about 0.04 eV, or 8% of a shift of 0.5 eV. In five defects' cells, a cutoff of 600 eV or four k-points moved r²SCAN's shifts by at most 0.01 eV, or 2% of their mean size. Between gases, such shifts were within about 5% of those of PySCF with all electrons, though each metal had only two or three gases. No larger cell was tried, and no second code has repeated a film.", "lab_check": "Against hydroxyls' measured O 1s shifts in eight crystalline hydroxides and oxyhydroxides, r²SCAN's were 14% (0.16 eV) off on average, mostly too small, which passes our bar of 25%. LAK's and HSE06's were 12% off. In amorphous InGaZnO₄, ZnGa₂O₄ and ZnAl₂O₄, seven separations of O 1s from a metal's line, less the same in that metal's own oxide, were 92% (0.23 eV) off in r²SCAN, which misses that bar, though the sources themselves scatter by 0.1 to 0.3 eV. The shifts of metal–metal bonds in GaSe and InSe had the right sign and were 33% too small, but are too few for a test. No shift at a vacancy or a hydride was checked.", "series": "XPS shifts: single H atoms in oxygen vacancies in amorphous In–Ga oxide (In:Ga = 1:5)", "cell": {"name": "cell 6, site 101", "atoms_with_no_defect": "In12 Ga60 O108", "side_Å": 13.13, "film's_density_g/cm³": 5.5}, "charge": "+1", "hydrogen_is": "H on metal", "metals_about_the_vacant_site_in_the_perfect_film": "InGa2", "atoms_within_4_Å_of_the_defect_or_described_below,_by_their_numbers_in_this_cell,_xyz_in_Å": "the vacant site: 0.23 0.08 -0.55; H 179: 0.00 0.00 0.00; Ga 24: 0.33 -1.52 -0.82; Ga 34: 0.78 0.63 1.33; O 108: 1.74 -0.81 -1.73; In 9: 0.79 0.84 -2.86; O 75: -2.32 1.39 -0.16; O 132: 0.73 -2.64 0.53; O 121: -0.25 1.77 2.20; O 86: 1.34 -0.73 2.43; O 136: 2.36 1.57 0.75; O 142: -1.12 -2.32 -1.49; O 91: 1.05 2.68 -1.64; O 130: -1.66 -1.54 2.25; O 145: -0.96 1.93 -2.90; Ga 71: -2.44 1.32 -2.03; Ga 22: -0.72 -3.00 1.62; O 162: 0.14 -0.89 -3.98; Ga 58: 2.01 3.18 -0.19; O 144: -2.57 -0.39 -2.80; Ga 26: 3.39 -1.57 -1.25; Ga 41: -2.87 -1.72 -1.53; O 128: 3.48 -1.42 0.58; O 73: -3.66 -1.07 -0.06; In 5: 2.34 -2.55 1.98", "atoms": [{"line": "O 1s of atom 108", "is": "the most changed O within 4 Å", "neighbours_(and_how_many_O_each_metal_has)": "Ga at 1.83 Å (3 O), Ga at 1.87 Å (4 O), In at 2.22 Å (5 O)", "from_the_defect_Å": 2.12, "in_the_perfect_film": "Ga at 1.83 Å (4 O), Ga at 1.84 Å (4 O), In at 2.43 Å (6 O)", "moved_from_there_Å": 0.65, "initial-state_shift_in_r²SCAN_eV": 0.36, "of_which_the_change_from_the_perfect_film_eV": 0.75, "shift_with_the_hole_eV": {"r²SCAN": 0.29, "LAK": 0.29, "HSE06": 0.31}}, {"line": "Ga 2p of atom 34", "is": "the nearest metal to an H on metal", "neighbours": "O at 1.76, 1.83 and 1.92 Å; H at 1.67 Å; nearest metal Ga at 3.07 Å", "from_the_defect_Å": 1.67, "in_the_perfect_film": "O at 1.78, 1.85, 1.87 and 1.95 Å; nearest metal Ga at 3.17 Å", "moved_from_there_Å": 0.21, "initial-state_shift_in_r²SCAN_eV": 0.09, "of_which_the_change_from_the_perfect_film_eV": 0.54, "shift_with_the_hole_eV": {"r²SCAN": -0.13, "LAK": -0.12, "HSE06": -0.12}}], "other_atoms_within_4_Å": {"columns": "the atom (and its neighbours), its distance from the defect in Å, its initial-state shift in r²SCAN, and the change in that from the perfect film, in eV", "rows": ["Ga 24 (3 O and 1 H, was 4 O) 1.63 0.30 0.80", "In 9 (5 O, was 6 O) 2.50 0.21 0.34", "O 75 (Ga3) 2.71 -0.53 0.14", "O 132 (InGa2) 2.79 -0.14 0.20", "O 121 (Ga2) 2.83 -1.03 0.27", "O 86 (In2Ga) 2.87 -0.10 0.20", "O 136 (Ga3) 2.90 0.54 0.25", "O 142 (Ga3) 2.91 -0.34 0.11", "O 91 (InGa2) 2.94 -0.07 0.26", "O 130 (InGa2) 3.20 0.10 0.03", "O 145 (InGa2) 3.22 -0.42 0.34", "Ga 71 (4 O) 3.29 -0.59 0.13", "Ga 22 (4 O) 3.48 -0.03 0.10", "O 162 (In2Ga) 3.56 -0.26 0.19", "Ga 58 (4 O) 3.60 0.11 0.15", "O 144 (Ga3) 3.62 0.35 0.07", "Ga 26 (4 O) 3.64 0.09 0.38", "Ga 41 (4 O) 3.67 -0.18 0.03", "O 128 (InGa2) 3.75 0.12 0.05", "O 73 (InGa2) 3.82 -0.43 0.03", "In 5 (6 O) 3.99 0.28 0.11"]}, "initial-state_shifts_in_r²SCAN_of_the_cell's_107_O": {"mean_change_from_the_perfect_film_of_the_14_within_4_Å_eV": 0.21, "greatest_eV": {"here": 0.9, "at_the_same_sites_in_the_perfect_film": 0.89}, "number_over_+0.8_eV": {"here": 2, "at_the_same_sites_in_the_perfect_film": 1}}, "rough_addition_to_the_shifts_beside_the_defect_if_it_were_alone,_with_no_background_or_free_carriers,_as_a_point_charge_in_the_film's_calculated_static_permittivity_eV": 0.22, "mean_seconds_for_one_hole_on_16_vCPUs,_with_the_last_two_starting_from_r²SCAN's_orbitals": {"the start in PBEsol": 286, "r²SCAN": 428, "LAK": 476, "HSE06": 2976}, "run_times": ["r²SCAN ground state, with core levels and field gradients, in VASP, 2 runs (180 atoms): 661 to 748 s each on 16 vCPUs (AMD EPYC, Intel Xeon).", "single points with a core hole in r²SCAN, then LAK, then HSE06, in VASP, 2 runs (180 atoms): 3,750 to 4,587 s each on 16 vCPUs (AMD EPYC, Intel Xeon).", "LAK ground state, with core levels and field gradients, in VASP (180 atoms): 745 s on 16 vCPUs (Intel Xeon).", "HSE06 ground state, with core levels and field gradients, in VASP (180 atoms): 2,799 s on 16 vCPUs (Intel Xeon)."]}